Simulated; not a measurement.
{"material": "amorphous Ge₄₇Te₅₃", "family": "selector and phase-change alloys", "design": {"base": "Ge", "second": "Te", "second_percent": 53, "third": null, "third_percent": 0, "fourth": null, "fourth_percent": 0}, "nominal_atomic_percent": {"Ge": 47.0, "Te": 53.0}, "method": "One cell of this glass, which learned potentials quenched from the melt and DFT then relaxed. One cell's values scatter about the glass's. The melts were cooled under a load, which was chosen to bring six trial glasses near their measured densities. So fast a quench leaves more disorder than a real glass has, and the composition may really crystallise or unmix. VASP then calculated the cells in r²SCAN+rVV10 at one k-point, without spin. A cell counts as relaxed if no force is over 0.15 eV/Å. A learned potential proposes how the ions follow a strain or a field, and directions in which it slides are pinned. That can leave one cell's modulus a fifth too high. The moduli are Voigt's averages, an upper bound. Neighbours are counted within 0.4 Å of the sum of their covalent radii but not across four-membered rings, and their means are over the atoms. The mean bond length averages each kind of bond's median. The formation energy is from the elements' crystals and molecules, whose runs had their own cutoff and k-meshes, with no correction. The electrons' responses are plain r²SCAN's. The spectrum is of independent electrons on a finer mesh, with the empty bands raised by HSE06's shift. Tauc's line is fitted where α is 100,000 to 400,000 per cm. The index is at 1550 nm, from that spectrum alone. The index leaves out the defects' absorption, below the Tauc gap or under 0.25 eV in r²SCAN. A nearly gapless cell's index can be a fifth from the others'.", "check_against_measurements": {"summary": "Against measurements on chalcogenide films and glasses, this method's mean error, and its root-mean-square error in a change, were: density 3% low and 4% (32 cases, and 1 with no value); Young's modulus 14% low and 20% (32 cases); index 7% high and 11% (18 cases); dielectric constant κ 4% high and 24% (8 cases, and 2 with no value); Tauc gap 22% low and 29% (27 cases). Over amorphous materials of all sorts, they were 1% high and 2% for 50 bond lengths, and 1% high and 13% for 53 coordination numbers. Between like materials the Tauc gap did no better than predicting no change. There were too few cases to judge dielectric constant κ. No formation energy or thermal conductivity was compared.", "properties": {"density": {"bar": "met", "least_change_taken_as_resolved": "10%"}, "Young's modulus": {"bar": "missed, with an error in a change of 20%, against a bar of 13% and 44% for predicting no change", "least_change_taken_as_resolved": "22%"}, "refractive index": {"bar": "missed, with an error in a change of 11%, against a bar of 3.5% and 22% for predicting no change", "least_change_taken_as_resolved": "13%"}, "mean bond length": {"bar": "missed, with an error in a change of 2.7% among films, against a bar of 2% and 22% for predicting no change", "least_change_taken_as_resolved": "4%"}, "mean coordination number": {"bar": "missed, with an error in a change of 13% (15% among films), against a bar of 10% and 69% for predicting no change", "least_change_taken_as_resolved": "17%"}}, "failed": {"Tauc gap, between like materials": "an error in a change of 29%, against a bar of 9% and 24% for predicting no change"}}, "atoms_in_the_cell": {"Ge": 47, "Te": 53}, "density_g_per_cm3": 5.519, "youngs_modulus_gpa": 26.795, "mean_coordination": 3.0, "mean_bond_length_angstrom": 2.712, "formation_energy_ev_per_atom": 0.061, "bulk_modulus_gpa": 19.267, "shear_modulus_gpa": 10.564, "failures": [], "structure_from_the_learned_potential": {"cubic_cell_side_angstrom": 14.332, "positions_angstrom": {"Ge": [[9.394, 4.986, 0.239], [8.903, 0.251, 3.414], [11.515, 1.054, 10.703], [11.687, 13.046, 1.358], [13.764, 11.151, 7.876], [5.405, 4.139, 2.106], [4.158, 11.871, 0.896], [9.383, 8.167, 4.644], [6.283, 0.538, 9.098], [11.338, 3.057, 7.044], [10.609, 6.476, 10.268], [9.117, 8.524, 10.481], [14.212, 5.289, 0.227], [6.09, 13.574, 12.479], [2.823, 8.018, 4.579], [12.457, 0.295, 3.973], [9.448, 10.241, 3.182], [0.602, 12.646, 13.065], [4.631, 13.908, 5.952], [1.635, 6.669, 9.667], [5.753, 6.62, 1.555], [3.424, 3.558, 9.294], [2.295, 5.59, 0.757], [8.319, 2.483, 11.642], [13.628, 9.499, 4.308], [8.585, 12.442, 6.659], [5.033, 4.169, 5.737], [14.269, 7.511, 11.376], [7.717, 11.441, 1.911], [6.318, 0.501, 2.943], [0.544, 3.281, 7.237], [2.499, 12.557, 4.944], [2.396, 11.653, 2.62], [9.426, 9.669, 8.254], [6.523, 6.008, 9.204], [8.787, 3.422, 7.074], [0.604, 0.836, 6.683], [2.95, 12.425, 9.393], [12.33, 10.816, 11.383], [3.716, 13.271, 11.66], [13.88, 3.855, 3.342], [6.257, 6.457, 12.612], [1.538, 9.855, 7.62], [11.685, 7.975, 14.196], [2.146, 1.473, 0.792], [8.995, 12.795, 10.951], [7.132, 7.233, 5.241]], "Te": [[6.217, 10.506, 0.008], [13.043, 4.807, 6.162], [12.964, 6.781, 2.005], [3.065, 11.053, 12.954], [8.944, 13.492, 0.843], [3.784, 7.662, 0.084], [10.189, 5.93, 3.463], [13.846, 2.785, 0.647], [10.39, 12.139, 8.654], [9.116, 1.496, 9.336], [8.573, 5.072, 11.821], [2.091, 5.245, 3.345], [7.24, 10.234, 6.877], [9.74, 10.364, 12.247], [5.787, 1.85, 11.681], [3.585, 10.423, 6.051], [5.915, 3.356, 8.147], [11.165, 8.798, 6.431], [13.839, 9.43, 13.268], [5.303, 7.241, 7.11], [7.626, 4.791, 4.415], [5.739, 8.475, 3.392], [0.545, 7.866, 6.224], [10.696, 2.222, 3.294], [1.824, 0.727, 12.466], [3.738, 5.611, 10.941], [9.123, 6.016, 7.978], [10.295, 12.294, 4.654], [1.418, 9.236, 2.513], [3.774, 3.659, 14.223], [4.372, 1.774, 4.42], [12.213, 0.595, 6.822], [14.192, 12.04, 5.281], [0.322, 12.965, 9.621], [7.986, 7.359, 0.32], [6.063, 12.246, 3.777], [10.349, 1.79, 13.065], [3.581, 0.475, 8.268], [2.618, 4.863, 7.0], [7.543, 3.124, 0.877], [0.58, 13.079, 1.418], [4.768, 0.075, 0.702], [12.634, 8.42, 9.525], [0.634, 1.469, 4.034], [6.514, 8.485, 10.775], [11.644, 10.334, 1.758], [11.956, 3.558, 9.645], [2.773, 9.077, 9.735], [12.228, 13.202, 13.033], [7.442, 0.408, 6.39], [6.541, 12.226, 9.979], [0.418, 3.279, 9.867], [12.671, 5.679, 12.489]]}}, "structure_relaxed_by_dft": {"cubic_cell_side_angstrom": 14.521, "positions_angstrom": {"Ge": [[9.628, 5.328, 0.738], [8.923, 0.266, 3.552], [11.846, 1.234, 10.758], [11.787, 13.274, 1.456], [13.977, 11.194, 8.038], [5.574, 4.187, 2.203], [4.083, 12.014, 0.902], [9.329, 8.311, 4.668], [6.464, 0.512, 9.413], [11.663, 2.987, 7.152], [10.667, 6.477, 10.253], [9.27, 8.619, 10.581], [14.409, 5.425, 0.095], [6.104, 13.709, 12.74], [2.784, 8.105, 4.626], [12.6, 0.22, 4.13], [9.481, 10.357, 3.098], [0.555, 12.931, 13.372], [4.833, 14.073, 6.21], [1.625, 6.634, 9.861], [5.723, 6.736, 1.65], [3.462, 3.748, 9.193], [2.324, 5.58, 0.667], [8.543, 2.476, 11.908], [13.802, 9.538, 4.319], [8.621, 12.59, 6.699], [5.031, 4.077, 5.823], [14.51, 7.689, 11.577], [7.717, 11.668, 1.893], [6.227, 0.651, 2.961], [0.729, 3.433, 7.154], [2.427, 12.794, 5.108], [2.405, 11.819, 2.754], [9.486, 9.811, 8.323], [6.584, 5.989, 9.369], [9.111, 3.333, 7.243], [0.9, 1.007, 6.521], [3.057, 12.443, 9.556], [12.6, 10.964, 11.355], [3.738, 13.396, 11.828], [13.934, 3.929, 3.236], [6.64, 6.319, 12.816], [1.556, 9.865, 7.677], [11.801, 8.049, 14.276], [2.092, 1.521, 0.747], [9.237, 12.925, 11.064], [7.031, 7.371, 5.322]], "Te": [[6.196, 10.723, 14.487], [13.251, 4.78, 6.074], [13.177, 6.928, 1.858], [2.815, 11.256, 13.183], [9.014, 13.721, 0.905], [3.831, 7.643, 0.015], [10.144, 6.014, 3.576], [14.02, 2.882, 0.46], [10.491, 12.307, 8.649], [9.361, 1.548, 9.513], [9.048, 5.107, 12.097], [1.983, 5.291, 3.26], [7.224, 10.423, 7.053], [9.962, 10.489, 12.299], [5.912, 1.854, 11.878], [3.524, 10.532, 6.028], [5.959, 3.39, 8.213], [11.154, 8.863, 6.475], [13.899, 9.685, 13.44], [5.4, 7.509, 7.41], [7.43, 4.866, 4.434], [5.609, 8.653, 3.455], [0.44, 7.927, 6.309], [10.82, 2.162, 3.494], [1.851, 0.673, 12.586], [3.769, 5.55, 11.088], [9.118, 5.975, 8.024], [10.303, 12.429, 4.662], [1.453, 9.37, 2.577], [3.788, 3.584, 14.405], [4.229, 1.716, 4.717], [12.724, 0.57, 7.035], [14.336, 12.065, 5.354], [0.437, 13.016, 9.739], [8.0, 7.485, 0.434], [6.13, 12.523, 3.811], [10.826, 1.839, 13.283], [3.786, 0.368, 8.587], [2.678, 5.212, 6.93], [7.768, 3.383, 0.879], [0.536, 13.215, 1.487], [4.666, 0.064, 0.75], [12.952, 8.733, 9.701], [0.506, 1.513, 3.896], [6.712, 8.442, 11.104], [11.706, 10.503, 1.693], [12.349, 3.707, 9.714], [3.027, 8.889, 9.599], [12.429, 13.76, 13.284], [7.531, 0.41, 6.553], [6.729, 12.378, 10.273], [0.597, 3.202, 9.833], [12.822, 5.866, 12.577]]}}, "run_times": ["melt and quench on a learned NEP in LAMMPS, and an anneal on PET-MAD-S 1.6, 6 runs (100 atoms): 1,084 to 1,390 s each on 4 vCPUs (AMD EPYC, Intel Xeon).", "r²SCAN+rVV10 relaxation in VASP, 6 runs (100 atoms): 621 to 881 s each on 16 vCPUs (AMD EPYC, Intel Xeon).", "r²SCAN response to a field in VASP, with no result, 3 runs: 65 to 154 s each on 16 vCPUs (AMD EPYC, Intel Xeon).", "r²SCAN+rVV10 elastic constants in VASP, 5 runs (100 atoms): 670 to 1,339 s each on 16 vCPUs (AMD EPYC, Intel Xeon).", "HSE06 levels in VASP, 4 runs (100 atoms): 157 to 227 s each on 16 vCPUs (AMD EPYC, Intel Xeon).", "r²SCAN optical spectrum in VASP, 4 runs (100 atoms): 340 to 856 s each on 16 vCPUs (AMD EPYC, Intel Xeon).", "r²SCAN response to a field in VASP (100 atoms): 3,559 s on 16 vCPUs (AMD EPYC).", "r²SCAN+rVV10 force constants in VASP (100 atoms): 841 s on 16 vCPUs (AMD EPYC).", "r²SCAN+rVV10 elastic constants in VASP, with no result: 247 s on 16 vCPUs (Intel Xeon)."]}